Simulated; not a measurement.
{"formula": "AgScSe2", "space_group": "P2_12_12_1", "property": "refractive index and optical absorption", "method": {"name": "r²SCAN by independent particles, moved to HSE06's gap, without excitons, local fields, phonons or spin–orbit coupling", "program": "dft", "known_error": "In our tests on 54 crystals with direct gaps over 1.2 eV, it missed the refractive index measured below the gap by 3% on average, while Abbe numbers were about a quarter too high, and absorption near the edge was often only half the measured."}, "notes": ["The onsets share the error of HSE06's gap. In our tests on 80 compounds of Cu or Ag, HSE06 missed the measured gap by 0.35 eV on average, and was usually too narrow.", "The remaining notes are on the crystal's structure and ground state.", "A real form can lie above another if it is made at high pressure or temperature. DFT can also misrank two forms, as r²SCAN puts rutile above anatase, and hcp Co above bcc.", "r²SCAN puts Cu's and Ag's filled d levels too high, so such a compound's gap is typically 0.6 to 1.1 eV too narrow, and can close."], "caution": "Some of these results are doubtful; see the notes after them.", "values": {"refractive_index_at_long_wavelengths": 2.95, "electronic_permittivity": 8.7, "refractive_index_at_589_nm": 3.51, "refractive_index_at_589_nm_by_polarisation": {"along a": 3.47, "along b": 3.61, "along c": 3.44}, "birefringence_at_long_wavelengths": 0.103, "birefringence_at_589_nm": 0.164, "abbe_number": null, "onset_of_direct_absorption_at_1_per_μm_eV": 2.17, "onset_above_band_gap_eV": 0.5, "onset_of_direct_absorption_at_10_per_μm_eV": 2.51, "direct_absorption_at_589_nm_per_μm": 0.73, "efficiency_of_an_ideal_solar_cell_0.5_μm_thick_by_direct_absorption_percent": 16.5}, "structure": {"cell": {"a": 3.988, "b": 6.775, "c": 13.224}, "sites": [["Ag", "4a", 0.0245, 0.2133, 0.3811], ["Sc", "4a", 0.2254, 0.7196, 0.3698], ["Se", "4a", 0.224, 0.5765, 0.7252], ["Se", "4a", 0.2303, 0.9709, 0.531]], "relaxed_in": "r²SCAN", "starting_structure": "a calculated one from the Materials Project"}, "ground_state": {"method": "r²SCAN", "program": "dft", "energy_above_hull_meV_per_atom": 18, "magnetic_order": "none"}, "notes_on_the_results": {"notes": ["Every transition is moved up by 0.59 eV, which makes the least direct gap 1.67 eV, as in HSE06. That is also its band gap.", "The transition across r²SCAN's least direct gap, at Γ, is forbidden or nearly so: its Kane energy 2|p|²/m is under 0.01 eV. The first transition at that point whose mean Kane energy is 1 eV or more lies 0.78 eV higher.", "Direct absorption that is under 1 per μm, but can still matter in a thick piece, begins at the least direct gap of 1.67 eV.", "Some polarisation reaches 1 per μm at 2.13 eV, and at 2.24 eV all of them do, a spread of 0.11 eV. By axis, it is first reached at 2.13 eV along a, 2.18 eV along b and 2.24 eV along c.", "Up to 9 eV, the mean ε₂, smoothed, has peaks of 11 at 3.1 eV and 9.2 at 4.5 eV.", "Light of 589 nm lies above the direct gap, so the index there is the real part of a complex one, which we haven't tested and which can change fast with the wavelength. The mean index rises by 1.0022 from 656 to 486 nm, for an Abbe number of 2.5, which doesn't count, since the crystal absorbs at or near those wavelengths.", "Sunlight (AM1.5G) offers 23.4 mA/cm² above the band gap of 1.67 eV, of which a film 500 nm thick on a mirror, with no reflection at its front, absorbs 13.2. With only the radiative loss of a perfect absorber with that gap, a film's efficiency would be 16.5%.", "The remaining notes are on the crystal's structure and ground state.", "Another structure of this formula, one from the Materials Project in space group P-3m1, lies 18 meV per atom below the crystal."]}, "run_times": {"this_property": ["HSE06 single point with band energies (16 atoms, 40 k-points, bands at 5 k-points): 92 s on 16 vCPUs (AMD EPYC).", "r²SCAN single point with independent-particle optics, 2 runs (16 atoms, 60 k-points): 47 s (1 k-point for the optics, 44 empty bands) and 16 min (87 empty bands) on 4 vCPUs (AMD EPYC).", "Together these used 91 vCPU-minutes."]}}